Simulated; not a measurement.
{"formula": "SrPd2Bi2", "space_group": "P2_1/m", "property": "surface energy and work function", "of": {"face": "(0 0 1)", "terminations": ["half a plane of Sr, with Bi at 1.26 Å beneath it as cut", "half a plane of Sr, with Pd at 1.43 Å beneath it as cut"]}, "method": {"name": "r²SCAN+rVV10 on a slab", "program": "dft", "known_error": "In our r²SCAN tests, work functions were 0.2 eV too low on average and up to 0.7 (37 faces of 16 crystals), and five elements' mean surface energies within 21% of measurement; compounds' are untested."}, "notes": ["The surface stress is rough: in our test on one face of a metal, it went from 0.8 to 1.9 N/m with the mesh and the thickness.", "The cut leaves half of one plane on each side, and a face that ends in a whole plane can have very different values.", "The cut breaks 17.1 Sr–Bi (3.57 to 3.80 Å), 17.1 Sr–Pd (3.26 to 3.86 Å) and 4.3 Pd–Bi (2.70 Å) bonds per nm², for the two new faces together.", "The slab's two sides differ, so its energy and stress are their means, and any pair of numbers is in the order of the terminations.", "The slab is bare and stoichiometric. A learned potential (PET-OMat) chose its cut and starting positions, from which r²SCAN+rVV10 relaxed it, with its middle held. A reconstruction may have been missed, and no other thickness was tried.", "The values leave out spin–orbit coupling."], "values": {"mean_surface_energy_J_per_m2": 1.05, "work_function_eV": [2.39, 2.32], "mean_tensile_surface_stress_averaged_over_directions_N_per_m": -0.3, "outer_atoms_move_out_from_slab_middle_A": [{"Sr": -0.46}, {"Sr": -0.48}]}, "structure": {"cell": {"a": 4.898, "b": 4.765, "c": 10.77, "beta": 91.87}, "sites": [["Sr", "2e", 0.2387, 0.25, 0.238], ["Pd", "2e", 0.2538, 0.25, 0.6292], ["Pd", "2e", 0.8103, 0.25, 0.0001], ["Bi", "2e", 0.2924, 0.25, 0.8795], ["Bi", "2e", 0.7484, 0.25, 0.5041]], "relaxed_in": "r²SCAN+rVV10", "starting_structure": "a calculated one from the Materials Project", "slab": {"atoms": 20, "thickness_A": 10.8, "surface_cell": {"a": 6.83, "b": 6.83, "gamma": 88.4}}}, "ground_state": {"method": "r²SCAN+rVV10", "program": "dft", "energy_above_hull_meV_per_atom": 0, "magnetic_order": "none"}, "notes_on_the_results": {"notes": ["Another cut of this face gives 0.95 J/m², as the mean of its two sides."]}, "run_times": {"this_property": ["The learned potential PET-OMat, first guess at the structure, which DFT may not use (10 atoms): 9 s on 4 vCPUs (AMD EPYC).", "The learned potential PET-OMat, screening and relaxations of candidate slabs, 3 runs (at most 112 atoms): from 26 s (1 face) to 3.5 min (15 faces) on 16 vCPUs (Intel Xeon), summing to 4.5 min.", "r²SCAN+rVV10 relaxation in a fixed cell, 4 runs (cell with vacuum): from 20 s (10 atoms, 64 k-points, 4 steps) to 96 s (30 atoms, 32 k-points, 6 steps) on 16 vCPUs (AMD EPYC), summing to 3.9 min.", "r²SCAN+rVV10 single point, 8 runs: from 29 s (10 atoms, 144 k-points, cell with vacuum) to 1.7 min (30 atoms, 72 k-points, cell with vacuum) on 16 vCPUs (AMD EPYC), summing to 6.0 min.", "Together these used 3.9 vCPU-hours.", "These runs were for 4 cuts of its faces together."]}}